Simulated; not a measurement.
{"formula": "BaNiN3", "space_group": "C2/m", "property": "Seebeck coefficient against doping and temperature", "of": {"carriers": "electrons"}, "method": {"name": "Boltzmann equation at a constant relaxation time, on HSE06's bands with spin–orbit coupling", "program": "The DFT code and BoltzTraP2 26.3.1", "known_error": "In our tests on 16 doped crystals with gaps under 1 eV in r²SCAN, it missed 66 measured coefficients by 20 μV/K in the median, and nine in ten by under 70. Our tests had bands that were fitted to HSE06's levels at fewer k-points."}, "notes": ["Each mass is that of one parabolic band with as many electrons and the same conductivity or Seebeck coefficient.", "The values without an axis are for grains of all orientations side by side. In so low a symmetry the axes are the conductivity's principal ones, which are found anew at each doping and temperature.", "While one sign of carrier conducts, the coefficient depends on how the relaxation time changes with energy, and not on its length. The second set of values has scattering in proportion to the density of states, which in doped crystals missed measurements by more, nearly always falling short, and sometimes had the wrong sign.", "Doping only moves the Fermi level in the static crystal's bands, which is crude at 10²¹ per cm³. Phonon drag and polarons are left out, and whether the crystal can be so doped or so heated isn't calculated."], "caution": "Some of these results are doubtful; see the notes after them.", "structure": {"cell": {"a": 11.519, "b": 4.411, "c": 7.71, "beta": 101.69}, "sites": [["Ba", "4i", 0.1726, 0, 0.2976], ["Ni", "4i", 0.4647, 0, 0.3572], ["N", "4i", 0.3549, 0, 0.9935], ["N", "4i", 0.3755, 0, 0.5303], ["N", "4i", 0.4014, 0, 0.1404]], "relaxed_in": "r²SCAN", "starting_structure": "a calculated one from the Alexandria database"}, "values": {"net_doping_per_cm3": [1e+18, 1e+19, 1e+20, 1e+21], "seebeck_coefficient_microvolt_per_K": {"300 K": [-665, -467, -273, -103], "600 K": [-751, -552, -355, -166], "900 K": [-797, -602, -404, -212]}, "seebeck_coefficient_with_scattering_by_density_of_states_microvolt_per_K": {"300 K": [-606, -408, -216, -72], "600 K": [-703, -505, -308, -125], "900 K": [-751, -556, -359, -167]}, "seebeck_coefficient_by_axis_microvolt_per_K": {"best conducting": {"300 K": [-643, -445, -250, -121], "600 K": [-760, -562, -363, -166], "900 K": [-793, -595, -396, -198]}, "second": {"300 K": [-695, -497, -302, -81], "600 K": [-727, -529, -332, -145], "900 K": [-779, -584, -387, -200]}, "third": {"300 K": [-649, -451, -256, -98], "600 K": [-794, -596, -401, -235], "900 K": [-853, -671, -474, -279]}}, "conductivity_over_relaxation_time_1e18_per_ohm_m_s": {"300 K": [0.009, 0.089, 0.86, 6.6], "600 K": [0.0061, 0.061, 0.6, 5.2], "900 K": [0.0047, 0.047, 0.46, 4.2]}, "conductivity_over_relaxation_time_by_axis_1e18_per_ohm_m_s": {"best conducting": {"300 K": [0.013, 0.13, 1.2, 10], "600 K": [0.0091, 0.091, 0.9, 8.3], "900 K": [0.007, 0.07, 0.69, 6.3]}, "second": {"300 K": [0.011, 0.11, 1.1, 7.6], "600 K": [0.0073, 0.072, 0.71, 5.6], "900 K": [0.005, 0.05, 0.49, 4.3]}, "third": {"300 K": [0.0028, 0.028, 0.27, 1.7], "600 K": [0.002, 0.02, 0.2, 1.8], "900 K": [0.0021, 0.021, 0.21, 2.0]}}, "undoped_seebeck_coefficient_microvolt_per_K": {"900 K": 239}, "undoped_seebeck_coefficient_with_scattering_by_density_of_states_microvolt_per_K": {"900 K": 222}, "undoped_seebeck_coefficient_by_axis_microvolt_per_K": {"best conducting": {"900 K": 707}, "second": {"900 K": 260}, "third": {"900 K": -726}}, "undoped_conductivity_over_relaxation_time_1e18_per_ohm_m_s": {"900 K": 0.0004}, "undoped_conductivity_over_relaxation_time_by_axis_1e18_per_ohm_m_s": {"best conducting": {"900 K": 0.00056}, "second": {"900 K": 0.00037}, "third": {"900 K": 0.00028}}, "undoped_carriers_of_each_sign_per_cm3": {"900 K": 3.3e+16}, "fermi_level_above_the_conduction_band_bottom_eV": {"300 K": [-0.14, -0.08, -0.02, 0.07], "600 K": [-0.34, -0.22, -0.1, 0.03], "900 K": [-0.57, -0.39, -0.21, -0.02]}, "conductivity_mass_in_electron_masses": {"300 K": [3.1, 3.2, 3.3, 4.3], "600 K": [4.6, 4.6, 4.7, 5.4], "900 K": [6.0, 6.0, 6.1, 6.7]}, "seebeck_mass_in_electron_masses": {"300 K": [3.8, 3.8, 3.8, 3.7], "600 K": [3.7, 3.7, 3.7, 3.6], "900 K": [3.6, 3.6, 3.6, 3.5]}, "highest_power_factor_over_relaxation_time_1e10_W_per_m_K2_s": {"300 K": 8.4, "600 K": 15, "900 K": 19}, "doping_at_that_power_factor_per_cm3": {"300 K": 4e+20, "600 K": 9e+20, "900 K": 1e+21}, "seebeck_coefficient_at_that_power_factor_microvolt_per_K": {"300 K": -166, "600 K": -178, "900 K": -212}, "gap_of_these_bands_eV": 1.66}, "ground_state": {"method": "r²SCAN", "program": "dft", "energy_above_hull_meV_per_atom": 55, "magnetic_order": "none"}, "notes_on_the_results": {"notes": ["HSE06's levels were calculated at every k-point. A rough fit to them, from r²SCAN's bands, served only to choose the first of those k-points.", "The bands have a gap of 1.66 eV, against a gap of 0.61 eV in r²SCAN with spin–orbit coupling.", "Within 0.3 eV of their bottom, the conduction bands have minima at a point near k = (0.81, 0, 0.31) (2 valleys), at the zone-boundary point k = (0.5, 0.5, 0) (one valley, 0.18 eV higher), at a point near k = (0.99, 0.22, −0.5) (2 valleys, 0.20 eV higher) and at the zone-boundary point k = (0.5, 0.5, 0) (one valley, 0.27 eV higher). Here k is in the reciprocal axes of the conventional cell. Valleys with a barrier of under 15 meV between them count as one. Where two bands cross, the interpolation can make the crossing look like a valley.", "The sums count the calculated bands' states within 1.2 eV of the band edges, with BoltzTraP2's limit on the Fermi function's argument (fd._FD_XMAX) set to 60. For the second set, our script finds the mean squared velocity at each energy in bins of 0.005 meV, on up to eight randomly shifted k-meshes.", "BoltzTraP2 interpolated the bands from 240 k-points that symmetry leaves distinct, and misses further points near the edges by about 1 meV. As a check, the sums were repeated with those further points in the interpolation, with other random shifts. That changes the given tables of Seebeck coefficients and conductivities by 1% or less, with a coefficient's size taken as at least 86 μV/K and at most 500.", "The undoped values hang on the gap, and the coefficient above all on the assumption that electrons and holes have the same relaxation time. At 900 K they hold only for a perfect crystal, since a real one's defects can outnumber so few carriers. At 300 and 600 K so few carriers cross the gap that they aren't given.", "The highest power factor is sought among the dopings of 10¹⁷ to 10²¹ per cm³ that give the coefficient the carriers' own sign, and leave the Fermi level within 0.5 eV of the gap. At 900 K it is still rising at one of those limits.", "The remaining notes are on the crystal's structure and ground state.", "At its size, the gap in r²SCAN is typically 20 to 40% too narrow, by our tests, and can be under half the real one."]}, "run_times": {"this_property": ["r²SCAN+SOC single point with band energies, 4 runs (10 atoms, 108 k-points): from 12 s (bands at 58 k-points) to 23 s (bands at 85 k-points) on 16 vCPUs, summing to 70 s.", "Gaussian-process model of a hybrid's correction to the bands, 4 runs: 2 s each on 4 vCPUs (AMD EPYC), summing to 8 s.", "HSE06+SOC single point with band energies, 3 runs (10 atoms, 30 k-points, light settings): from 44 s to 67 s (both of those: bands at 14 k-points) on 16 vCPUs (AMD EPYC), summing to 3.0 min.", "HSE06+SOC single point with band energies, 3 runs (10 atoms, 30 k-points, light settings): from 8.3 min (bands at 28 k-points) to 19 min (bands at 137 k-points) on 16 vCPUs (Intel Xeon), summing to 45 min.", "BoltzTraP2, band interpolation and Boltzmann transport, 2 runs (10 atoms, 7 bands): 16 s (240 irreducible k-points) and 17 s (280 irreducible k-points) on 4 vCPUs (AMD EPYC).", "BoltzTraP2, band interpolation and search for valleys (10 atoms, 7 bands, 240 irreducible k-points): 4 s on 4 vCPUs (AMD EPYC).", "Together these used 13 vCPU-hours."]}}